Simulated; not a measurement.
{"formula": "Fe3Ir3Si2", "space_group": "R3m", "property": "electric field gradients and quadrupole couplings", "method": {"name": "r²SCAN", "program": "dft", "known_error": "These runs use the DFT code's usual PAW data, as the ground state did."}, "notes": ["The gradients are for atoms at rest. Vzz is the tensor's principal value of largest size. A coupling is the size of eQVzz/h, for the isotope's tabulated quadrupole moment Q (Stone, IAEA, INDC(NDS)-0833, 2021). A site's number counts its element's sites in the structure's order.", "Spin–orbit coupling is left out, which can move the gradients at and beside Ir. In our tests it moved some heavy elements' by next to nothing, and Bi's in Bi₂Se₃ by over half.", "The gradients are those of the magnetic state, whose order, uneven filling of the orbitals or slight distortion can give a site a gradient or an asymmetry that the structure's symmetry forbids. Where it makes a site's atoms differ, the largest is given. An NQR line leaves out the hyperfine field of that order, which would split it.", "The remaining notes are on the crystal's structure and ground state.", "r²SCAN puts the magnetic metals Cr, Fe and Co too low in energy beside many of their compounds, so one that has been made can seem unstable, most of all where that element is among its competing phases.", "r²SCAN can give a metal moments that are too large, or that the real one lacks, and can choose the wrong order."], "caution": "Some of these results are doubtful; see the notes after them.", "values": {"sites": {"Fe1": {"Vzz_1e21_V_per_m2": -0.25, "asymmetry": 0.0}, "Fe2": {"Vzz_1e21_V_per_m2": 0.18, "asymmetry": 0.0}, "Fe3": {"Vzz_1e21_V_per_m2": 0.22, "asymmetry": 0.0}, "Ir1": {"Vzz_1e21_V_per_m2": -1.89, "asymmetry": 0.0, "Vzz_axis": "along c (along its bonds to Fe and Si)", "isotope": "191Ir", "quadrupole_coupling_size_MHz": 37.4, "highest_NQR_line_MHz": 18.7}, "Ir2": {"Vzz_1e21_V_per_m2": -0.36, "asymmetry": 0.0, "Vzz_axis": "along c (along its bonds to Fe and Si)", "isotope": "191Ir", "quadrupole_coupling_size_MHz": 7.04, "highest_NQR_line_MHz": 3.52}, "Ir3": {"Vzz_1e21_V_per_m2": -0.05, "asymmetry": 0.0, "Vzz_axis": "along c (along its bonds to Fe and Si)", "isotope": "191Ir", "quadrupole_coupling_size_MHz": 1.08, "highest_NQR_line_MHz": 0.539}, "Si1": {"Vzz_1e21_V_per_m2": 0.74, "asymmetry": 0.0}, "Si2": {"Vzz_1e21_V_per_m2": -0.46, "asymmetry": 0.0}}}, "structure": {"cell": {"a": 4.161, "c": 20.465}, "sites": [["Fe", "3a", 0, 0, 0], ["Fe", "3a", 0, 0, 0.1196], ["Fe", "3a", 0, 0, 0.4913], ["Ir", "3a", 0, 0, 0.3681], ["Ir", "3a", 0, 0, 0.6188], ["Ir", "3a", 0, 0, 0.8714], ["Si", "3a", 0, 0, 0.2418], ["Si", "3a", 0, 0, 0.748]], "relaxed_in": "r²SCAN", "starting_structure": "a guess, made by putting other elements into another crystal's structure, and relaxing or resizing it with learned potentials"}, "ground_state": {"method": "r²SCAN", "program": "dft", "energy_above_hull_meV_per_atom": 79, "magnetic_order": "ferromagnetic"}, "notes_on_the_results": {"notes": ["At Ir2, a coarser mesh of k-points changes the gradient by 18%.", "At Ir3, a coarser mesh of k-points changes the gradient by 31%.", "By Löwdin's projections in the DFT code, Ir1's d orbitals hold 8.15 electrons, and dxy + dx²−y² − (dxz + dyz)/2 − dz² is 0.00, with z along the axis of Vzz; Ir2's d orbitals hold 8.17 electrons, and dxy + dx²−y² − (dxz + dyz)/2 − dz² is −0.02, with z along the axis of Vzz; Ir3's d orbitals hold 8.17 electrons, and dxy + dx²−y² − (dxz + dyz)/2 − dz² is −0.02, with z along the axis of Vzz. These counts move charge from anions to cations, so they compare only between sites with like neighbours, and to about 0.03 electron. A positive imbalance makes Vzz more positive, but uneven p orbitals, which aren't counted, often outweigh it.", "The gradient at Ir1, Ir2 and Ir3 is less sure than the known error says.", "At Fe1, Fe2, Fe3, Si1 and Si2, a coarser mesh of k-points may change the gradient by up to a quarter, or by 0.04 × 10²¹ V/m² where it is small."]}, "run_times": {"this_property": ["r²SCAN single point with electric field gradients (8 atoms, 4,000 k-points, spin-polarised): 90 s on 16 vCPUs (Intel Xeon).", "r²SCAN single point with electric field gradients on a coarser k-mesh as a check (8 atoms, 2,048 k-points, spin-polarised): 2.0 min on 4 vCPUs (Intel Xeon).", "r²SCAN single point (8 atoms, 864 k-points, spin-polarised): 2.5 min on 4 vCPUs (Intel Xeon).", "Together these used 42 vCPU-minutes."]}}